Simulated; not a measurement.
{"formula": "Ni6CuZn3", "space_group": "P2_1/m", "property": "relaxed structure and formation energy", "method": {"name": "r²SCAN", "program": "dft", "known_error": "On magnetic metals in our tests, it missed measured formation enthalpies by 0.08 eV per atom and volumes by 2% on average. Its competing phases and elements may have used any of our builds. Put on one zero, their energies agreed within 0.13 meV per atom in nine of ten, but about one magnetic run in fifty ended in another state."}, "notes": ["A learned potential took the relaxation's first steps, and DFT finished it. No distortion of lower symmetry was looked for, except any that an order of spins or orbitals brings, so the crystal may be unstable against one.", "The hull is built from a list of measured and predicted phases of these elements, in the same method. Most of those were relaxed by a learned potential and then loosely by DFT, which in a few left the potential's cell as it was.", "In our tests the cohesive energies of 22 transition metals missed by 0.4 eV per atom on average, and a compound carries its elements' errors in proportion.", "The states at the Fermi level are averaged over about 0.1 eV.", "A label such as Ni1 counts that element's sites, in the structure's order.", "The formation energy is relative to ferromagnetic fcc Ni, fcc Cu and hcp Zn.", "Our list of phases has no other structure of this formula, so none was compared.", "r²SCAN can give a metal moments that are too large, or that the real one lacks, and can choose the wrong order."], "caution": "Some of these results are doubtful; see the notes after them.", "values": {"formation_energy_eV_per_atom": -0.111, "energy_above_hull_meV_per_atom": 42, "cohesive_energy_eV_per_atom": 3.73, "band_gap_eV": 0.0, "states_at_fermi_level_per_eV_per_atom": 0.63, "unenhanced_sommerfeld_coefficient_mJ_per_K2_per_mol_of_atoms": 1.48, "density_g_per_cm3": 9.05, "volume_Å3_per_atom": 11.23, "magnetic_order": "antiferromagnetic", "kind_of_order_is_decided_in_this_method": false, "net_moment_μB_per_formula_unit": 0.0, "dimensions_of_bonding": 3, "is_polar": false, "nearest_neighbours_Å": {"Ni–Zn": 2.44, "Ni–Ni": 2.45, "Ni–Cu": 2.47}, "neighbours": {"Ni1": "5 Zn at 2.47 to 2.55 Å, 6 Ni at 2.47 to 2.67 Å and 1 Cu at 2.49 Å [anticuboctahedron]", "Ni2": "8 Ni at 2.45 to 2.50 Å and 4 Zn (1 at 2.54, 2 at 2.55 and 1 at 2.60 Å) [anticuboctahedron]", "Ni3 and Ni4": "4 Zn at 2.44 to 2.57 Å, 5 Ni at 2.45 to 2.67 Å and 3 Cu at 2.47 to 2.49 Å [anticuboctahedron]", "Ni5": "5 Ni at 2.48 to 2.62 Å and 7 Zn (1 at 2.48, 4 at 2.50 and 2 at 2.52 Å) [anticuboctahedron]", "Ni6": "4 Zn (1 at 2.46, 1 at 2.47 and 2 at 2.49 Å), 7 Ni at 2.47 to 2.61 Å and 1 Cu at 2.48 Å [anticuboctahedron]", "Cu": "8 Ni (1 at 2.47, 4 at 2.48 and 3 at 2.49 Å), 2 Cu at 2.53 Å and 2 Zn at 2.56 and 2.58 Å [anticuboctahedron]", "Zn1": "11 Ni at 2.45 to 2.55 Å and 1 Zn at 2.65 Å [anticuboctahedron]", "Zn2": "8 Ni at 2.46 to 2.55 Å, 1 Cu at 2.56 Å and 3 Zn (2 at 2.60 and 1 at 2.65 Å) [anticuboctahedron]", "Zn3": "9 Ni at 2.44 to 2.60 Å, 1 Cu at 2.58 Å and 2 Zn at 2.60 Å [anticuboctahedron]"}, "lowest_mixture_of_other_formulas": [{"formula": "NiZn", "space_group": "P4/mmm", "share_of_atoms": 0.6, "formation_energy_eV_per_atom": -0.254, "structure_is_from": "the Materials Project"}, {"formula": "Ni", "share_of_atoms": 0.3}, {"formula": "Cu", "share_of_atoms": 0.1}], "energy_above_that_mixture_meV_per_atom": 42}, "structure": {"cell": {"a": 6.706, "b": 4.085, "c": 8.835, "beta": 111.91}, "sites": [["Ni", "2e", 0.0059, 0.25, 0.1761], ["Ni", "2e", 0.0085, 0.25, 0.6706], ["Ni", "2e", 0.2071, 0.25, 0.9665], ["Ni", "2e", 0.4029, 0.25, 0.7719], ["Ni", "2e", 0.6107, 0.25, 0.5729], ["Ni", "2e", 0.8089, 0.25, 0.3684], ["Cu", "2e", 0.6062, 0.25, 0.0698], ["Zn", "2e", 0.2063, 0.25, 0.4754], ["Zn", "2e", 0.4148, 0.25, 0.2726], ["Zn", "2e", 0.8156, 0.25, 0.8766]], "relaxed_in": "r²SCAN", "before_relaxation": {"source": "a calculated one from the Alexandria database", "space_group": "P2_1/m", "cell": {"a": 6.803, "b": 4.139, "c": 8.967, "beta": 112.18}, "sites": [["Ni", "2e", 0.0072, 0.25, 0.1762], ["Ni", "2e", 0.0097, 0.25, 0.6724], ["Ni", "2e", 0.2089, 0.25, 0.9675], ["Ni", "2e", 0.4041, 0.25, 0.7725], ["Ni", "2e", 0.6116, 0.25, 0.573], ["Ni", "2e", 0.8096, 0.25, 0.3683], ["Cu", "2e", 0.6073, 0.25, 0.0703], ["Zn", "2e", 0.2052, 0.25, 0.476], ["Zn", "2e", 0.416, 0.25, 0.2734], ["Zn", "2e", 0.817, 0.25, 0.8769]]}}, "notes_on_the_results": {"notes": ["The relaxed crystal is itself among the listed phases, one from Alexandria.", "The magnetic order is undecided, since the lowest states are too close to rank with confidence."]}, "run_times": {"relaxation_and_ground_state": ["The learned potential PET-OMat, first guess at the structure, which DFT may not use (20 atoms): 10 s on 4 vCPUs (AMD EPYC).", "r²SCAN single point, 3 runs (20 atoms, spin-polarised): from 18 s (50 k-points) to 3.8 min (384 k-points) on 4 vCPUs, summing to 6.3 min.", "r²SCAN single point, 42 runs: from 14 s (20 atoms, 144 k-points, light settings) to 3.5 min (40 atoms, 84 k-points, spin-polarised, light settings) on 16 vCPUs, summing to 56 min.", "r²SCAN relaxation (20 atoms, 180 k-points, spin-polarised, 5 steps): 64 s on 16 vCPUs (AMD EPYC).", "r²SCAN relaxation (40 atoms, 192 k-points, spin-polarised, 4 steps): 9 s on one H100 GPU.", "r²SCAN single point, 2 runs (20 atoms, 144 k-points, spin-polarised, light settings): 5.6 to 16 min each on 16 vCPUs (Intel Xeon).", "r²SCAN single point with band energies (40 atoms, 192 k-points, bands at 150 k-points, spin-polarised): 4.0 min on 16 vCPUs (AMD EPYC).", "Together these used 23 vCPU-hours and 9 s of an H100."]}}